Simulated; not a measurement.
{"material": "amorphous B₀.₅Sc₀.₅O₁.₂₉N₀.₁₄ on 4H-SiC", "family": "amorphous insulators on GaN and silicon carbide", "design": {"channel": "4H-SiC", "host": "Sc", "guest": "B", "share": 0.5, "nitrogen": 0.1}, "what": "one periodic stack of amorphous B₀.₅Sc₀.₅O₁.₂₉N₀.₁₄ and 4H-SiC(0001), with two interfaces", "formula": "Sc23B23C120H24N8O69Si120", "method": "Quenched from the melt with the learned potential PET-MAD, and partly relaxed in r²SCAN with the channel's inner planes held. The barriers use this stack's line-up, HSE06 edges for the channel, and dielectric-dependent PBE0 edges for the vibrating glass. The channel is two mirrored halves, whose backs are capped with hydrogen and face each other across a gap.", "check_against_measurements": {"summary": "Barriers for holes were compared with 18 photoemission values from three groups, mostly of simple oxides on GaN. A change of insulator within one group's values was 0.63 eV off, against 1.03 eV for predicting no change, but among the metal oxides alone it was hardly better than predicting no change. Barriers for electrons failed the same check (1.6 eV off, no better than no change), and oxynitrides, the interface's own dipole and the other properties are unchecked.", "properties": {"barrier for holes": {"bar": "missed, with an error in a change of 0.63 eV, where 0.5 was allowed and predicting no change gives 1.03", "least_change_taken_as_resolved": "0.65 eV"}}, "failed": {"barrier for electrons": "an error in a change of 1.63 eV, against a bar of 0.50 and 1.60 for predicting no change"}}, "known_limit": "Against 12 measured cases on GaN and SiC, ten of this method's conduction edges were within about 0.8 eV, as often high as low. MgO's was about 3 eV too low, and that of an oxide of Al and Ti 1.5 eV too high. So a change in the barrier for electrons between insulators was no better than predicting none.", "caveats": ["By our own rule, a cell is partly crystallised if its cations' strongest Bragg peak is over half a perfect crystal's. Glassy ones have 0.15 to 0.4 of it, and some lie between.", "The hybrid's gaps of these glasses can miss those of real films by about 2 eV either way. Silica's is 9.9 eV against a measured 8.9 (Afanas'ev and Stesmans, 2000), and MgO's barriers on GaN are 2.3 eV for holes and 0.1 for electrons, against a measured 1.2 and 2.8 (Supardan and colleagues, 2019)."], "quench_ps": 14.1, "partly_crystallised": false, "strongest_bragg_peak_of_the_cations": 0.162, "barriers_ev": {"electrons": 1.149, "holes": 2.32}, "r2scan_gap_at_one_k_point_ev": 1.78, "largest_force_left_ev_angstrom": 0.112, "structure_from_learned_potential": {"lattice_angstrom": [[9.228, 5.328, 0.0], [-9.228, 5.328, 0.0], [0.0, 0.0, 44.221]], "sites_fractional": [["Si", 0.998, 0.502, 0.6185], ["Si", 0.1581, 0.825, 0.6177], ["Si", 0.9984, 0.9895, 0.621], ["Si", 0.1558, 0.3274, 0.6209], ["Si", 0.3196, 0.666, 0.6224], ["Si", 0.3304, 0.1656, 0.6124], ["Si", 0.4991, 0.503, 0.622], ["Si", 0.6587, 0.83, 0.6184], ["Si", 0.5023, 0.9993, 0.6209], ["Si", 0.6669, 0.3321, 0.6215], ["Si", 0.8274, 0.6664, 0.6196], ["Si", 0.8342, 0.164, 0.62], ["C", 0.163, 0.665, 0.6032], ["C", 0.3308, 0.9975, 0.6069], ["C", 0.1622, 0.1637, 0.6058], ["C", 0.3269, 0.4977, 0.609], ["C", 0.491, 0.8293, 0.6056], ["C", 0.4988, 0.3337, 0.6069], ["C", 0.6615, 0.6646, 0.6047], ["C", 0.8329, 0.9967, 0.6061], ["C", 0.6674, 0.1663, 0.6063], ["C", 0.8283, 0.4988, 0.6059], ["C", 0.9956, 0.8284, 0.604], ["C", 0.9959, 0.3321, 0.6052], ["Si", 0.1663, 0.6661, 0.562], ["Si", 0.3331, 0.9989, 0.5625], ["Si", 0.1651, 0.1661, 0.5623], ["Si", 0.3322, 0.5006, 0.5643], ["Si", 0.4978, 0.8321, 0.5632], ["Si", 0.5007, 0.3344, 0.5627], ["Si", 0.6658, 0.6665, 0.5627], ["Si", 0.8333, 0.9991, 0.5632], ["Si", 0.6677, 0.1668, 0.5634], ["Si", 0.8327, 0.4999, 0.5632], ["Si", 0.9984, 0.8318, 0.5623], ["Si", 0.9993, 0.3334, 0.5628], ["C", 0.1667, 0.5, 0.5487], ["C", 0.3333, 0.8333, 0.5487], ["C", 0.1667, 1.0, 0.5487], ["C", 0.3333, 0.3333, 0.5487], ["C", 0.5, 0.6667, 0.5487], ["C", 0.5, 0.1667, 0.5487], ["C", 0.6667, 0.5, 0.5487], ["C", 0.8333, 0.8333, 0.5487], ["C", 0.6667, 1.0, 0.5487], ["C", 0.8333, 0.3333, 0.5487], ["C", 0.0, 0.6667, 0.5487], ["C", 0.0, 0.1667, 0.5487], ["Si", 0.1667, 0.5, 0.5058], ["Si", 0.3333, 0.8333, 0.5058], ["Si", 0.1667, 1.0, 0.5058], ["Si", 0.3333, 0.3333, 0.5058], ["Si", 0.5, 0.6667, 0.5058], ["Si", 0.5, 0.1667, 0.5058], ["Si", 0.6667, 0.5, 0.5058], ["Si", 0.8333, 0.8333, 0.5058], ["Si", 0.6667, 1.0, 0.5058], ["Si", 0.8333, 0.3333, 0.5058], ["Si", 0.0, 0.6667, 0.5058], ["Si", 0.0, 0.1667, 0.5058], ["C", 0.1667, 0.6667, 0.4916], ["C", 0.3333, 0.0, 0.4916], ["C", 0.1667, 0.1667, 0.4916], ["C", 0.3333, 0.5, 0.4916], ["C", 0.5, 0.8333, 0.4916], ["C", 0.5, 0.3333, 0.4916], ["C", 0.6667, 0.6667, 0.4916], ["C", 0.8333, 0.0, 0.4916], ["C", 0.6667, 0.1667, 0.4916], ["C", 0.8333, 0.5, 0.4916], ["C", 0.0, 0.8333, 0.4916], ["C", 0.0, 0.3333, 0.4916], ["Si", 0.1667, 0.6667, 0.4489], ["Si", 0.3333, 0.0, 0.4489], ["Si", 0.1667, 0.1667, 0.4489], ["Si", 0.3333, 0.5, 0.4489], ["Si", 0.5, 0.8333, 0.4489], ["Si", 0.5, 0.3333, 0.4489], ["Si", 0.6667, 0.6667, 0.4489], ["Si", 0.8333, 0.0, 0.4489], ["Si", 0.6667, 0.1667, 0.4489], ["Si", 0.8333, 0.5, 0.4489], ["Si", 0.0, 0.8333, 0.4489], ["Si", 0.0, 0.3333, 0.4489], ["C", 1.0, 0.5, 0.4348], ["C", 0.1667, 0.8333, 0.4348], ["C", 0.0, 0.0, 0.4348], ["C", 0.1667, 0.3333, 0.4348], ["C", 0.3333, 0.6667, 0.4348], ["C", 0.3333, 0.1667, 0.4348], ["C", 0.5, 0.5, 0.4348], ["C", 0.6667, 0.8333, 0.4348], ["C", 0.5, 1.0, 0.4348], ["C", 0.6667, 0.3333, 0.4348], ["C", 0.8333, 0.6667, 0.4348], ["C", 0.8333, 0.1667, 0.4348], ["Si", 1.0, 0.5, 0.392], ["Si", 0.1667, 0.8333, 0.392], ["Si", 0.0, 0.0, 0.392], ["Si", 0.1667, 0.3333, 0.392], ["Si", 0.3333, 0.6667, 0.392], ["Si", 0.3333, 0.1667, 0.392], ["Si", 0.5, 0.5, 0.392], ["Si", 0.6667, 0.8333, 0.392], ["Si", 0.5, 1.0, 0.392], ["Si", 0.6667, 0.3333, 0.392], ["Si", 0.8333, 0.6667, 0.392], ["Si", 0.8333, 0.1667, 0.392], ["C", 0.1667, 0.6667, 0.3777], ["C", 0.3333, 0.0, 0.3777], ["C", 0.1667, 0.1667, 0.3777], ["C", 0.3333, 0.5, 0.3777], ["C", 0.5, 0.8333, 0.3777], ["C", 0.5, 0.3333, 0.3777], ["C", 0.6667, 0.6667, 0.3777], ["C", 0.8333, 0.0, 0.3777], ["C", 0.6667, 0.1667, 0.3777], ["C", 0.8333, 0.5, 0.3777], ["C", 0.0, 0.8333, 0.3777], ["C", 0.0, 0.3333, 0.3777], ["H", 0.1667, 0.6667, 0.3535], ["H", 0.3333, 0.0, 0.3535], ["H", 0.1667, 0.1667, 0.3535], ["H", 0.3333, 0.5, 0.3535], ["H", 0.5, 0.8333, 0.3535], ["H", 0.5, 0.3333, 0.3535], ["H", 0.6667, 0.6667, 0.3535], ["H", 0.8333, 0.0, 0.3535], ["H", 0.6667, 0.1667, 0.3535], ["H", 0.8333, 0.5, 0.3535], ["H", 0.0, 0.8333, 0.3535], ["H", 0.0, 0.3333, 0.3535], ["Si", 0.0111, 0.5072, 0.9975], ["Si", 0.1715, 0.8306, 0.9978], ["Si", 0.0057, 0.0038, 0.9985], ["Si", 0.1679, 0.335, 0.9995], ["Si", 0.3348, 0.6723, 0.0029], ["Si", 0.3389, 0.17, 0.9998], ["Si", 0.5049, 0.5103, 0.9997], ["Si", 0.6709, 0.8408, 0.0008], ["Si", 0.5045, 0.0049, 0.0018], ["Si", 0.6724, 0.3416, 0.9989], ["Si", 0.8405, 0.6747, 0.9984], ["Si", 0.8346, 0.1708, 0.0005], ["C", 0.1684, 0.6691, 0.0154], ["C", 0.3346, 0.0012, 0.0138], ["C", 0.1715, 0.1707, 0.0133], ["C", 0.3345, 0.5027, 0.0142], ["C", 0.5037, 0.8376, 0.0153], ["C", 0.5043, 0.3398, 0.0134], ["C", 0.6725, 0.6735, 0.0141], ["C", 0.8387, 0.0056, 0.014], ["C", 0.67, 0.1735, 0.0144], ["C", 0.8406, 0.5053, 0.0126], ["C", 0.0073, 0.8379, 0.0132], ["C", 0.0027, 0.3369, 0.0134], ["Si", 0.1658, 0.667, 0.0573], ["Si", 0.3325, 0.9997, 0.0567], ["Si", 0.1674, 0.1672, 0.0565], ["Si", 0.3332, 0.4998, 0.057], ["Si", 0.5007, 0.8339, 0.0576], ["Si", 0.501, 0.3345, 0.0565], ["Si", 0.668, 0.6679, 0.0567], ["Si", 0.8346, 0.0008, 0.0568], ["Si", 0.6675, 0.1685, 0.0571], ["Si", 0.8351, 0.5011, 0.056], ["Si", 0.0015, 0.8339, 0.0561], ["Si", 0.0005, 0.3343, 0.0565], ["C", 0.1667, 0.5, 0.0711], ["C", 0.3333, 0.8333, 0.0711], ["C", 0.1667, 1.0, 0.0711], ["C", 0.3333, 0.3333, 0.0711], ["C", 0.5, 0.6667, 0.0711], ["C", 0.5, 0.1667, 0.0711], ["C", 0.6667, 0.5, 0.0711], ["C", 0.8333, 0.8333, 0.0711], ["C", 0.6667, 1.0, 0.0711], ["C", 0.8333, 0.3333, 0.0711], ["C", 0.0, 0.6667, 0.0711], ["C", 0.0, 0.1667, 0.0711], ["Si", 0.1667, 0.5, 0.1139], ["Si", 0.3333, 0.8333, 0.1139], ["Si", 0.1667, 1.0, 0.1139], ["Si", 0.3333, 0.3333, 0.1139], ["Si", 0.5, 0.6667, 0.1139], ["Si", 0.5, 0.1667, 0.1139], ["Si", 0.6667, 0.5, 0.1139], ["Si", 0.8333, 0.8333, 0.1139], ["Si", 0.6667, 1.0, 0.1139], ["Si", 0.8333, 0.3333, 0.1139], ["Si", 0.0, 0.6667, 0.1139], ["Si", 0.0, 0.1667, 0.1139], ["C", 0.1667, 0.6667, 0.1281], ["C", 0.3333, 0.0, 0.1281], ["C", 0.1667, 0.1667, 0.1281], ["C", 0.3333, 0.5, 0.1281], ["C", 0.5, 0.8333, 0.1281], ["C", 0.5, 0.3333, 0.1281], ["C", 0.6667, 0.6667, 0.1281], ["C", 0.8333, 0.0, 0.1281], ["C", 0.6667, 0.1667, 0.1281], ["C", 0.8333, 0.5, 0.1281], ["C", 0.0, 0.8333, 0.1281], ["C", 0.0, 0.3333, 0.1281], ["Si", 0.1667, 0.6667, 0.1708], ["Si", 0.3333, 0.0, 0.1708], ["Si", 0.1667, 0.1667, 0.1708], ["Si", 0.3333, 0.5, 0.1708], ["Si", 0.5, 0.8333, 0.1708], ["Si", 0.5, 0.3333, 0.1708], ["Si", 0.6667, 0.6667, 0.1708], ["Si", 0.8333, 0.0, 0.1708], ["Si", 0.6667, 0.1667, 0.1708], ["Si", 0.8333, 0.5, 0.1708], ["Si", 0.0, 0.8333, 0.1708], ["Si", 0.0, 0.3333, 0.1708], ["C", 1.0, 0.5, 0.1849], ["C", 0.1667, 0.8333, 0.1849], ["C", 0.0, 0.0, 0.1849], ["C", 0.1667, 0.3333, 0.1849], ["C", 0.3333, 0.6667, 0.1849], ["C", 0.3333, 0.1667, 0.1849], ["C", 0.5, 0.5, 0.1849], ["C", 0.6667, 0.8333, 0.1849], ["C", 0.5, 1.0, 0.1849], ["C", 0.6667, 0.3333, 0.1849], ["C", 0.8333, 0.6667, 0.1849], ["C", 0.8333, 0.1667, 0.1849], ["Si", 1.0, 0.5, 0.2278], ["Si", 0.1667, 0.8333, 0.2278], ["Si", 0.0, 0.0, 0.2278], ["Si", 0.1667, 0.3333, 0.2278], ["Si", 0.3333, 0.6667, 0.2278], ["Si", 0.3333, 0.1667, 0.2278], ["Si", 0.5, 0.5, 0.2278], ["Si", 0.6667, 0.8333, 0.2278], ["Si", 0.5, 1.0, 0.2278], ["Si", 0.6667, 0.3333, 0.2278], ["Si", 0.8333, 0.6667, 0.2278], ["Si", 0.8333, 0.1667, 0.2278], ["C", 0.1667, 0.6667, 0.242], ["C", 0.3333, 0.0, 0.242], ["C", 0.1667, 0.1667, 0.242], ["C", 0.3333, 0.5, 0.242], ["C", 0.5, 0.8333, 0.242], ["C", 0.5, 0.3333, 0.242], ["C", 0.6667, 0.6667, 0.242], ["C", 0.8333, 0.0, 0.242], ["C", 0.6667, 0.1667, 0.242], ["C", 0.8333, 0.5, 0.242], ["C", 0.0, 0.8333, 0.242], ["C", 0.0, 0.3333, 0.242], ["H", 0.1667, 0.6667, 0.2662], ["H", 0.3333, 0.0, 0.2662], ["H", 0.1667, 0.1667, 0.2662], ["H", 0.3333, 0.5, 0.2662], ["H", 0.5, 0.8333, 0.2662], ["H", 0.5, 0.3333, 0.2662], ["H", 0.6667, 0.6667, 0.2662], ["H", 0.8333, 0.0, 0.2662], ["H", 0.6667, 0.1667, 0.2662], ["H", 0.8333, 0.5, 0.2662], ["H", 0.0, 0.8333, 0.2662], ["H", 0.0, 0.3333, 0.2662], ["O", 0.247, 0.2731, 0.7365], ["N", 0.8455, 0.6851, 0.9598], ["O", 0.0912, 0.6669, 0.6984], ["O", 0.1442, 0.7973, 0.6544], ["Sc", 0.6837, 0.6981, 0.939], ["O", 0.2841, 0.2698, 0.8631], ["Sc", 0.6774, 0.3801, 0.7001], ["B", 0.5064, 0.0767, 0.737], ["O", 0.4401, 0.199, 0.8307], ["O", 0.6697, 0.5227, 0.9106], ["O", 0.2077, 0.9873, 0.907], ["O", 0.854, 0.1582, 0.6575], ["O", 0.5286, 0.4627, 0.8657], ["O", 0.4968, 0.7227, 0.7809], ["Sc", 0.1271, 0.3082, 0.8476], ["O", 0.6829, 0.4997, 0.7576], ["B", 0.3546, 0.6049, 0.713], ["Sc", 0.8279, 0.5995, 0.8175], ["O", 0.4892, 0.0407, 0.7677], ["O", 0.4686, 0.9551, 0.7194], ["O", 0.3546, 0.1691, 0.9623], ["O", 0.7796, 0.6209, 0.7117], ["O", 0.8977, 0.8352, 0.8166], ["B", 0.1972, 0.5642, 0.8892], ["Sc", 0.352, 1.0, 0.9369], ["O", 0.7803, 0.3813, 0.8097], ["O", 0.8492, 0.3484, 0.9095], ["Sc", 0.6562, 0.0073, 0.9352], ["B", 0.1665, 0.843, 0.841], ["Sc", 0.5699, 0.1913, 0.8024], ["O", 0.2892, 0.4545, 0.8198], ["O", 0.1213, 0.9454, 0.8435], ["O", 0.775, 0.1186, 0.7222], ["Sc", 0.9985, 0.811, 0.6845], ["O", 0.1172, 0.2875, 0.6568], ["O", 0.6746, 0.3553, 0.9612], ["Sc", 0.6129, 0.9544, 0.6886], ["O", 0.4493, 0.2527, 0.8976], ["O", 0.6397, 0.8244, 0.6548], ["B", 0.5328, 0.4121, 0.7531], ["Sc", 0.434, 0.383, 0.8217], ["O", 0.8247, 0.1701, 0.963], ["N", 0.8648, 0.8423, 0.9006], ["O", 0.9576, 0.3053, 0.7544], ["O", 0.5136, 0.0095, 0.9651], ["O", 0.282, 0.6226, 0.8631], ["O", 0.8026, 0.7587, 0.7568], ["O", 0.1607, 0.3359, 0.9615], ["B", 0.344, 0.3841, 0.7197], ["O", 0.8771, 0.4086, 0.8577], ["O", 0.6673, 0.853, 0.9635], ["N", 0.2488, 0.6588, 0.915], ["O", 0.9648, 0.6836, 0.9025], ["Sc", 0.4342, 0.8217, 0.8825], ["O", 0.2642, 0.6209, 0.7332], ["B", 0.1886, 0.6678, 0.948], ["O", 0.7843, 0.6307, 0.8648], ["Sc", 0.3219, 0.0882, 0.8693], ["Sc", 0.046, 0.5424, 0.7352], ["N", 0.1841, 0.8104, 0.9581], ["O", 0.9909, 0.1511, 0.7], ["Sc", 0.3207, 0.5135, 0.9401], ["Sc", 0.9815, 0.2842, 0.9328], ["O", 0.0189, 0.8843, 0.7268], ["O", 0.7485, 0.9936, 0.8024], ["O", 0.9599, 0.3059, 0.8198], ["B", 0.7585, 0.6282, 0.7416], ["O", 0.8471, 0.0672, 0.9082], ["Sc", 0.499, 0.3519, 0.9387], ["O", 0.8539, 0.3755, 0.7169], ["O", 0.3088, 0.4667, 0.7025], ["N", 0.5026, 0.5257, 0.961], ["N", 0.0796, 0.4073, 0.8873], ["O", 0.2951, 0.8802, 0.8531], ["O", 0.3699, 0.4189, 0.9084], ["O", 0.0042, 0.6267, 0.7748], ["O", 0.6653, 0.3348, 0.658], ["O", 0.824, 0.6831, 0.6564], ["B", 0.9194, 0.8914, 0.7429], ["O", 0.1692, 0.199, 0.7862], ["B", 0.8589, 0.2624, 0.7315], ["Sc", 0.6896, 0.7788, 0.7988], ["O", 0.5177, 0.0048, 0.6568], ["B", 0.8765, 0.7246, 0.8891], ["B", 0.9885, 0.1965, 0.6718], ["O", 0.5614, 0.8344, 0.8368], ["B", 0.2801, 0.2583, 0.7665], ["N", 0.041, 0.5237, 0.9577], ["B", 0.1355, 0.657, 0.6678], ["B", 0.6462, 0.976, 0.8241], ["B", 0.8669, 0.047, 0.717], ["B", 0.8717, 0.3579, 0.8285], ["O", 0.2773, 0.6677, 0.6586], ["O", 0.0753, 0.7164, 0.8241], ["O", 0.2553, 0.7339, 0.7897], ["Sc", 0.8596, 0.5204, 0.9364], ["O", 0.6381, 0.5769, 0.8119], ["O", 0.0167, 0.5257, 0.6546], ["Sc", 0.9621, 0.1592, 0.7866], ["O", 0.6339, 0.8382, 0.9037], ["O", 0.5209, 0.5166, 0.6581], ["Sc", 0.3615, 0.663, 0.8189], ["Sc", 0.6492, 0.6866, 0.6841], ["B", 0.657, 0.5332, 0.8801], ["B", 0.1139, 0.6931, 0.7946], ["O", 0.7763, 0.9091, 0.7036], ["O", 0.4938, 0.4328, 0.7235], ["B", 0.4008, 0.3495, 0.8849], ["O", 0.0199, 0.9755, 0.6565], ["N", 0.4341, 0.3241, 0.7751], ["Sc", 0.4144, 0.81, 0.7542], ["O", 0.492, 0.7189, 0.7094], ["O", 0.4943, 0.9966, 0.9065], ["O", 0.0076, 0.0858, 0.8333], ["O", 0.6207, 0.0826, 0.8312], ["O", 0.912, 0.0169, 0.7484], ["B", 0.7904, 0.9227, 0.9014], ["Sc", 0.0318, 0.8704, 0.9338], ["B", 0.0036, 0.9573, 0.8309], ["O", 0.0133, 0.0072, 0.962], ["O", 0.5567, 0.2099, 0.7254], ["O", 0.3205, 0.6748, 0.9658], ["B", 0.9342, 0.39, 0.8843]]}, "structure_after_r2scan": {"lattice_angstrom": [[9.228, 5.328, 0.0], [-9.228, 5.328, 0.0], [0.0, 0.0, 44.221]], "sites_fractional": [["Si", 0.9991, 0.5017, 0.6188], ["Si", 0.1602, 0.8248, 0.6177], ["Si", 0.001, 0.9898, 0.6208], ["Si", 0.1568, 0.3266, 0.6209], ["Si", 0.3217, 0.6649, 0.6222], ["Si", 0.3311, 0.1652, 0.6127], ["Si", 0.4996, 0.5019, 0.6221], ["Si", 0.6589, 0.8292, 0.6188], ["Si", 0.5027, 0.9993, 0.6208], ["Si", 0.6677, 0.3313, 0.6217], ["Si", 0.829, 0.6669, 0.6197], ["Si", 0.8347, 0.1628, 0.6201], ["C", 0.1641, 0.6641, 0.6032], ["C", 0.3317, 0.9973, 0.6067], ["C", 0.1634, 0.1638, 0.6056], ["C", 0.3278, 0.4968, 0.6089], ["C", 0.4923, 0.8294, 0.6057], ["C", 0.4997, 0.333, 0.607], ["C", 0.6624, 0.6646, 0.605], ["C", 0.8333, 0.9958, 0.6064], ["C", 0.6684, 0.166, 0.6064], ["C", 0.8295, 0.4987, 0.6063], ["C", 0.9972, 0.8281, 0.6041], ["C", 0.9962, 0.3316, 0.6056], ["Si", 0.1662, 0.6659, 0.562], ["Si", 0.3332, 0.999, 0.5624], ["Si", 0.1656, 0.1663, 0.5623], ["Si", 0.3323, 0.5002, 0.5643], ["Si", 0.498, 0.8321, 0.5632], ["Si", 0.5007, 0.3342, 0.5628], ["Si", 0.6658, 0.6665, 0.5629], ["Si", 0.8333, 0.9988, 0.5633], ["Si", 0.6681, 0.1668, 0.5634], ["Si", 0.8328, 0.4998, 0.5633], ["Si", 0.9986, 0.8317, 0.5624], ["Si", 0.9992, 0.3334, 0.563], ["C", 0.1667, 0.5, 0.5487], ["C", 0.3333, 0.8333, 0.5487], ["C", 0.1667, 1.0, 0.5487], ["C", 0.3333, 0.3333, 0.5487], ["C", 0.5, 0.6667, 0.5487], ["C", 0.5, 0.1667, 0.5487], ["C", 0.6667, 0.5, 0.5487], ["C", 0.8333, 0.8333, 0.5487], ["C", 0.6667, 1.0, 0.5487], ["C", 0.8333, 0.3333, 0.5487], ["C", 0.0, 0.6667, 0.5487], ["C", 0.0, 0.1667, 0.5487], ["Si", 0.1667, 0.5, 0.5058], ["Si", 0.3333, 0.8333, 0.5058], ["Si", 0.1667, 1.0, 0.5058], ["Si", 0.3333, 0.3333, 0.5058], ["Si", 0.5, 0.6667, 0.5058], ["Si", 0.5, 0.1667, 0.5058], ["Si", 0.6667, 0.5, 0.5058], ["Si", 0.8333, 0.8333, 0.5058], ["Si", 0.6667, 1.0, 0.5058], ["Si", 0.8333, 0.3333, 0.5058], ["Si", 0.0, 0.6667, 0.5058], ["Si", 0.0, 0.1667, 0.5058], ["C", 0.1667, 0.6667, 0.4916], ["C", 0.3333, 0.0, 0.4916], ["C", 0.1667, 0.1667, 0.4916], ["C", 0.3333, 0.5, 0.4916], ["C", 0.5, 0.8333, 0.4916], ["C", 0.5, 0.3333, 0.4916], ["C", 0.6667, 0.6667, 0.4916], ["C", 0.8333, 0.0, 0.4916], ["C", 0.6667, 0.1667, 0.4916], ["C", 0.8333, 0.5, 0.4916], ["C", 0.0, 0.8333, 0.4916], ["C", 0.0, 0.3333, 0.4916], ["Si", 0.1667, 0.6667, 0.4489], ["Si", 0.3333, 0.0, 0.4489], ["Si", 0.1667, 0.1667, 0.4489], ["Si", 0.3333, 0.5, 0.4489], ["Si", 0.5, 0.8333, 0.4489], ["Si", 0.5, 0.3333, 0.4489], ["Si", 0.6667, 0.6667, 0.4489], ["Si", 0.8333, 0.0, 0.4489], ["Si", 0.6667, 0.1667, 0.4489], ["Si", 0.8333, 0.5, 0.4489], ["Si", 0.0, 0.8333, 0.4489], ["Si", 0.0, 0.3333, 0.4489], ["C", 1.0, 0.5, 0.4348], ["C", 0.1667, 0.8333, 0.4348], ["C", 0.0, 0.0, 0.4348], ["C", 0.1667, 0.3333, 0.4348], ["C", 0.3333, 0.6667, 0.4348], ["C", 0.3333, 0.1667, 0.4348], ["C", 0.5, 0.5, 0.4348], ["C", 0.6667, 0.8333, 0.4348], ["C", 0.5, 1.0, 0.4348], ["C", 0.6667, 0.3333, 0.4348], ["C", 0.8333, 0.6667, 0.4348], ["C", 0.8333, 0.1667, 0.4348], ["Si", 1.0, 0.5, 0.392], ["Si", 0.1667, 0.8333, 0.392], ["Si", 0.0, 0.0, 0.392], ["Si", 0.1667, 0.3333, 0.392], ["Si", 0.3333, 0.6667, 0.392], ["Si", 0.3333, 0.1667, 0.392], ["Si", 0.5, 0.5, 0.392], ["Si", 0.6667, 0.8333, 0.392], ["Si", 0.5, 1.0, 0.392], ["Si", 0.6667, 0.3333, 0.392], ["Si", 0.8333, 0.6667, 0.392], ["Si", 0.8333, 0.1667, 0.392], ["C", 0.1667, 0.6667, 0.3777], ["C", 0.3333, 0.0, 0.3777], ["C", 0.1667, 0.1667, 0.3777], ["C", 0.3333, 0.5, 0.3777], ["C", 0.5, 0.8333, 0.3777], ["C", 0.5, 0.3333, 0.3777], ["C", 0.6667, 0.6667, 0.3777], ["C", 0.8333, 0.0, 0.3777], ["C", 0.6667, 0.1667, 0.3777], ["C", 0.8333, 0.5, 0.3777], ["C", 0.0, 0.8333, 0.3777], ["C", 0.0, 0.3333, 0.3777], ["H", 0.1667, 0.6667, 0.3535], ["H", 0.3333, 0.0, 0.3535], ["H", 0.1667, 0.1667, 0.3535], ["H", 0.3333, 0.5, 0.3535], ["H", 0.5, 0.8333, 0.3535], ["H", 0.5, 0.3333, 0.3535], ["H", 0.6667, 0.6667, 0.3535], ["H", 0.8333, 0.0, 0.3535], ["H", 0.6667, 0.1667, 0.3535], ["H", 0.8333, 0.5, 0.3535], ["H", 0.0, 0.8333, 0.3535], ["H", 0.0, 0.3333, 0.3535], ["Si", 0.009, 0.5045, 0.9978], ["Si", 0.1701, 0.828, 0.9982], ["Si", 0.004, 0.0011, 0.9986], ["Si", 0.1654, 0.3319, 0.9996], ["Si", 0.3328, 0.6692, 0.0029], ["Si", 0.3368, 0.1666, 0.9999], ["Si", 0.502, 0.5073, 0.9999], ["Si", 0.6689, 0.8384, 0.0011], ["Si", 0.5033, 0.0025, 0.0019], ["Si", 0.6705, 0.3386, 0.9992], ["Si", 0.8387, 0.6719, 0.9986], ["Si", 0.8328, 0.1681, 0.0004], ["C", 0.1672, 0.6668, 0.0156], ["C", 0.3339, 0.9992, 0.0139], ["C", 0.1699, 0.1684, 0.0133], ["C", 0.3322, 0.5, 0.0143], ["C", 0.5018, 0.8351, 0.0152], ["C", 0.5024, 0.3371, 0.0134], ["C", 0.6705, 0.6712, 0.0141], ["C", 0.8372, 0.0034, 0.0139], ["C", 0.6688, 0.1711, 0.0144], ["C", 0.8387, 0.503, 0.0128], ["C", 0.0056, 0.8356, 0.0134], ["C", 0.0007, 0.3342, 0.0134], ["Si", 0.1656, 0.6665, 0.0574], ["Si", 0.3324, 0.9992, 0.0567], ["Si", 0.1671, 0.1668, 0.0565], ["Si", 0.3327, 0.4993, 0.057], ["Si", 0.5002, 0.8334, 0.0575], ["Si", 0.5005, 0.3341, 0.0565], ["Si", 0.6677, 0.6675, 0.0567], ["Si", 0.8344, 0.0005, 0.0567], ["Si", 0.6672, 0.168, 0.057], ["Si", 0.8348, 0.5007, 0.0561], ["Si", 0.0013, 0.8335, 0.0562], ["Si", 1.0, 0.3337, 0.0565], ["C", 0.1667, 0.5, 0.0711], ["C", 0.3333, 0.8333, 0.0711], ["C", 0.1667, 1.0, 0.0711], ["C", 0.3333, 0.3333, 0.0711], ["C", 0.5, 0.6667, 0.0711], ["C", 0.5, 0.1667, 0.0711], ["C", 0.6667, 0.5, 0.0711], ["C", 0.8333, 0.8333, 0.0711], ["C", 0.6667, 1.0, 0.0711], ["C", 0.8333, 0.3333, 0.0711], ["C", 0.0, 0.6667, 0.0711], ["C", 0.0, 0.1667, 0.0711], ["Si", 0.1667, 0.5, 0.1139], ["Si", 0.3333, 0.8333, 0.1139], ["Si", 0.1667, 1.0, 0.1139], ["Si", 0.3333, 0.3333, 0.1139], ["Si", 0.5, 0.6667, 0.1139], ["Si", 0.5, 0.1667, 0.1139], ["Si", 0.6667, 0.5, 0.1139], ["Si", 0.8333, 0.8333, 0.1139], ["Si", 0.6667, 1.0, 0.1139], ["Si", 0.8333, 0.3333, 0.1139], ["Si", 0.0, 0.6667, 0.1139], ["Si", 0.0, 0.1667, 0.1139], ["C", 0.1667, 0.6667, 0.1281], ["C", 0.3333, 0.0, 0.1281], ["C", 0.1667, 0.1667, 0.1281], ["C", 0.3333, 0.5, 0.1281], ["C", 0.5, 0.8333, 0.1281], ["C", 0.5, 0.3333, 0.1281], ["C", 0.6667, 0.6667, 0.1281], ["C", 0.8333, 0.0, 0.1281], ["C", 0.6667, 0.1667, 0.1281], ["C", 0.8333, 0.5, 0.1281], ["C", 0.0, 0.8333, 0.1281], ["C", 0.0, 0.3333, 0.1281], ["Si", 0.1667, 0.6667, 0.1708], ["Si", 0.3333, 0.0, 0.1708], ["Si", 0.1667, 0.1667, 0.1708], ["Si", 0.3333, 0.5, 0.1708], ["Si", 0.5, 0.8333, 0.1708], ["Si", 0.5, 0.3333, 0.1708], ["Si", 0.6667, 0.6667, 0.1708], ["Si", 0.8333, 0.0, 0.1708], ["Si", 0.6667, 0.1667, 0.1708], ["Si", 0.8333, 0.5, 0.1708], ["Si", 0.0, 0.8333, 0.1708], ["Si", 0.0, 0.3333, 0.1708], ["C", 1.0, 0.5, 0.1849], ["C", 0.1667, 0.8333, 0.1849], ["C", 0.0, 0.0, 0.1849], ["C", 0.1667, 0.3333, 0.1849], ["C", 0.3333, 0.6667, 0.1849], ["C", 0.3333, 0.1667, 0.1849], ["C", 0.5, 0.5, 0.1849], ["C", 0.6667, 0.8333, 0.1849], ["C", 0.5, 1.0, 0.1849], ["C", 0.6667, 0.3333, 0.1849], ["C", 0.8333, 0.6667, 0.1849], ["C", 0.8333, 0.1667, 0.1849], ["Si", 1.0, 0.5, 0.2278], ["Si", 0.1667, 0.8333, 0.2278], ["Si", 0.0, 0.0, 0.2278], ["Si", 0.1667, 0.3333, 0.2278], ["Si", 0.3333, 0.6667, 0.2278], ["Si", 0.3333, 0.1667, 0.2278], ["Si", 0.5, 0.5, 0.2278], ["Si", 0.6667, 0.8333, 0.2278], ["Si", 0.5, 1.0, 0.2278], ["Si", 0.6667, 0.3333, 0.2278], ["Si", 0.8333, 0.6667, 0.2278], ["Si", 0.8333, 0.1667, 0.2278], ["C", 0.1667, 0.6667, 0.242], ["C", 0.3333, 0.0, 0.242], ["C", 0.1667, 0.1667, 0.242], ["C", 0.3333, 0.5, 0.242], ["C", 0.5, 0.8333, 0.242], ["C", 0.5, 0.3333, 0.242], ["C", 0.6667, 0.6667, 0.242], ["C", 0.8333, 0.0, 0.242], ["C", 0.6667, 0.1667, 0.242], ["C", 0.8333, 0.5, 0.242], ["C", 0.0, 0.8333, 0.242], ["C", 0.0, 0.3333, 0.242], ["H", 0.1667, 0.6667, 0.2662], ["H", 0.3333, 0.0, 0.2662], ["H", 0.1667, 0.1667, 0.2662], ["H", 0.3333, 0.5, 0.2662], ["H", 0.5, 0.8333, 0.2662], ["H", 0.5, 0.3333, 0.2662], ["H", 0.6667, 0.6667, 0.2662], ["H", 0.8333, 0.0, 0.2662], ["H", 0.6667, 0.1667, 0.2662], ["H", 0.8333, 0.5, 0.2662], ["H", 0.0, 0.8333, 0.2662], ["H", 0.0, 0.3333, 0.2662], ["O", 0.2519, 0.2276, 0.7362], ["N", 0.8432, 0.6801, 0.9599], ["O", 0.1037, 0.6676, 0.6987], ["O", 0.1498, 0.7977, 0.6544], ["Sc", 0.6812, 0.6933, 0.9395], ["O", 0.2818, 0.2496, 0.8641], ["Sc", 0.6803, 0.3663, 0.7011], ["B", 0.5206, 0.0554, 0.7371], ["O", 0.4507, 0.1887, 0.8318], ["O", 0.6638, 0.5153, 0.9117], ["O", 0.2057, 0.9762, 0.9069], ["O", 0.8524, 0.1518, 0.6585], ["O", 0.5232, 0.4483, 0.8667], ["O", 0.5011, 0.6986, 0.7817], ["Sc", 0.1286, 0.2913, 0.8484], ["O", 0.6854, 0.4848, 0.7575], ["B", 0.355, 0.5669, 0.7158], ["Sc", 0.8324, 0.5809, 0.8215], ["O", 0.4957, 0.018, 0.7675], ["O", 0.4928, 0.9369, 0.7191], ["O", 0.3513, 0.1625, 0.9626], ["O", 0.7773, 0.6059, 0.7114], ["O", 0.8994, 0.8151, 0.8179], ["B", 0.2013, 0.5579, 0.889], ["Sc", 0.3501, 0.9929, 0.9371], ["O", 0.7817, 0.3627, 0.8089], ["O", 0.8522, 0.3469, 0.9079], ["Sc", 0.6536, 0.0004, 0.9355], ["B", 0.1734, 0.8324, 0.8401], ["Sc", 0.5721, 0.1725, 0.8021], ["O", 0.2902, 0.436, 0.8212], ["O", 0.127, 0.9333, 0.8431], ["O", 0.7864, 0.1117, 0.7237], ["Sc", 0.0054, 0.8119, 0.6835], ["O", 0.116, 0.2843, 0.6567], ["O", 0.6726, 0.351, 0.9616], ["Sc", 0.6416, 0.9777, 0.6856], ["O", 0.4484, 0.2403, 0.899], ["O", 0.639, 0.8232, 0.6553], ["B", 0.5373, 0.3882, 0.7531], ["Sc", 0.4372, 0.3661, 0.8219], ["O", 0.8232, 0.1669, 0.9627], ["N", 0.8623, 0.8359, 0.9009], ["O", 0.967, 0.2961, 0.7556], ["O", 0.5126, 0.005, 0.9651], ["O", 0.2928, 0.6152, 0.8636], ["O", 0.8064, 0.7444, 0.7565], ["O", 0.1568, 0.3321, 0.9615], ["B", 0.3442, 0.3444, 0.7199], ["O", 0.8887, 0.4133, 0.8558], ["O", 0.6656, 0.8485, 0.9637], ["N", 0.2463, 0.6526, 0.9148], ["O", 0.9605, 0.6758, 0.9032], ["Sc", 0.4393, 0.8171, 0.8814], ["O", 0.2633, 0.5921, 0.7338], ["B", 0.1855, 0.6623, 0.9481], ["O", 0.7785, 0.6208, 0.866], ["Sc", 0.327, 0.0754, 0.87], ["Sc", 0.0529, 0.5375, 0.7343], ["N", 0.1821, 0.806, 0.9586], ["O", 0.9962, 0.1435, 0.7], ["Sc", 0.3175, 0.5071, 0.9398], ["Sc", 0.9783, 0.2752, 0.9323], ["O", 0.0232, 0.8701, 0.7268], ["O", 0.7512, 0.9733, 0.8017], ["O", 0.9597, 0.2867, 0.8208], ["B", 0.7592, 0.6127, 0.7414], ["O", 0.8458, 0.0616, 0.9082], ["Sc", 0.495, 0.3453, 0.9394], ["O", 0.8621, 0.3661, 0.7175], ["O", 0.3018, 0.4277, 0.7051], ["N", 0.4983, 0.5209, 0.9612], ["N", 0.0825, 0.4016, 0.8866], ["O", 0.3016, 0.8705, 0.8527], ["O", 0.3616, 0.4019, 0.9091], ["O", 0.0156, 0.6174, 0.7737], ["O", 0.6674, 0.3315, 0.6583], ["O", 0.8282, 0.6859, 0.6565], ["B", 0.9234, 0.8768, 0.7428], ["O", 0.1761, 0.181, 0.787], ["B", 0.8701, 0.2556, 0.7327], ["Sc", 0.6954, 0.7581, 0.7985], ["O", 0.5195, 0.0076, 0.6568], ["B", 0.8735, 0.7177, 0.8898], ["B", 0.9914, 0.1906, 0.6721], ["O", 0.5654, 0.8176, 0.8367], ["B", 0.2857, 0.2296, 0.7669], ["N", 0.0377, 0.5203, 0.9581], ["B", 0.1427, 0.6559, 0.6679], ["B", 0.6496, 0.9573, 0.8233], ["B", 0.874, 0.0376, 0.7177], ["B", 0.8759, 0.3454, 0.8277], ["O", 0.282, 0.6656, 0.6585], ["O", 0.0846, 0.7062, 0.8232], ["O", 0.2648, 0.719, 0.7893], ["Sc", 0.8563, 0.5126, 0.9366], ["O", 0.6442, 0.5565, 0.8129], ["O", 0.0206, 0.5259, 0.655], ["Sc", 0.9679, 0.1438, 0.7871], ["O", 0.6324, 0.8326, 0.9039], ["O", 0.5206, 0.5145, 0.6582], ["Sc", 0.3661, 0.6458, 0.8191], ["Sc", 0.6519, 0.6823, 0.6841], ["B", 0.651, 0.5229, 0.8811], ["B", 0.1239, 0.6819, 0.7937], ["O", 0.7811, 0.9014, 0.7036], ["O", 0.4952, 0.3975, 0.7229], ["B", 0.3962, 0.3334, 0.8859], ["O", 0.0255, 0.9783, 0.6565], ["N", 0.4399, 0.3023, 0.7756], ["Sc", 0.4258, 0.7839, 0.7527], ["O", 0.4944, 0.676, 0.7142], ["O", 0.4911, 0.9883, 0.9063], ["O", 0.0073, 0.0677, 0.833], ["O", 0.6244, 0.0641, 0.8307], ["O", 0.9183, 0.0035, 0.7484], ["B", 0.7885, 0.9167, 0.9012], ["Sc", 0.0308, 0.8656, 0.9342], ["B", 0.0063, 0.9407, 0.831], ["O", 0.0121, 0.0023, 0.9621], ["O", 0.5698, 0.1892, 0.7256], ["O", 0.3159, 0.6672, 0.9658], ["B", 0.9402, 0.389, 0.8832]]}, "definitions": "The barrier for holes is the channel's valence edge less the insulator's, and that for electrons is the insulator's conduction edge less the channel's. By our own rule, the glass's valence edge passes over one filled level for every 20 anions, which in oxides usually puts it 0.2 to 0.7 eV under the highest, and with nitrogen can put it further. Its conduction edge passes over up to as many empty levels that are spread over fewer than ten atoms.", "run_times": ["r²SCAN and HSE06 on the channel's crystal (8 atoms): 8 s on 16 vCPUs (Intel Xeon).", "melt, quench and vibrations of the glass with PET-MAD, 6 runs (121 atoms): 3,296 to 3,415 s each on 4 vCPUs (AMD EPYC).", "r²SCAN relaxation of the glass in the DFT code, 6 runs (121 atoms): 228 to 532 s each on 16 vCPUs (AMD EPYC).", "levels of the glass in the DFT code, once with HSE06 and twice with dielectric-dependent PBE0, 6 runs (121 atoms): 295 to 1,188 s each on 16 vCPUs (AMD EPYC, Intel Xeon).", "melt and quench of the insulator on the channel with PET-MAD, 10 runs (291 atoms): 1,593 to 5,458 s each on 16 vCPUs (AMD EPYC).", "r²SCAN relaxation of the stack in the DFT code, 10 runs (387 atoms): 239 to 724 s each on 16 vCPUs (AMD EPYC, Intel Xeon)."]}